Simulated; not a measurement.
{"material": "amorphous Si₀.₈Mg₀.₂O₁.₈ on GaN", "family": "amorphous insulators on GaN and silicon carbide", "design": {"channel": "GaN", "host": "Si", "guest": "Mg", "share": 0.2, "nitrogen": 0}, "what": "one periodic stack of amorphous Si₀.₈Mg₀.₂O₁.₈ and GaN(0001), with two interfaces", "formula": "Ga120Mg9H18N120O90Si36", "method": "Quenched from the melt with the learned potential PET-MAD, and partly relaxed in r²SCAN with the channel's inner planes held. The barriers use this stack's line-up, HSE06 edges for the channel, and dielectric-dependent PBE0 edges for the vibrating glass. The channel is two mirrored halves, whose backs are capped with hydrogen and face each other across a gap.", "check_against_measurements": {"summary": "Barriers for holes were compared with 18 photoemission values from three groups, mostly of simple oxides on GaN. A change of insulator within one group's values was 0.63 eV off, against 1.03 eV for predicting no change, but among the metal oxides alone it was hardly better than predicting no change. Barriers for electrons failed the same check (1.6 eV off, no better than no change), and oxynitrides, the interface's own dipole and the other properties are unchecked.", "properties": {"barrier for holes": {"bar": "missed, with an error in a change of 0.63 eV, where 0.5 was allowed and predicting no change gives 1.03", "least_change_taken_as_resolved": "0.65 eV"}}, "failed": {"barrier for electrons": "an error in a change of 1.63 eV, against a bar of 0.50 and 1.60 for predicting no change"}}, "known_limit": "Against 12 measured cases on GaN and SiC, ten of this method's conduction edges were within about 0.8 eV, as often high as low. MgO's was about 3 eV too low, and that of an oxide of Al and Ti 1.5 eV too high. So a change in the barrier for electrons between insulators was no better than predicting none.", "caveats": ["By our own rule, a cell is partly crystallised if its cations' strongest Bragg peak is over half a perfect crystal's. Glassy ones have 0.15 to 0.4 of it, and some lie between.", "The hybrid's gaps of these glasses can miss those of real films by about 2 eV either way. Silica's is 9.9 eV against a measured 8.9 (Afanas'ev and Stesmans, 2000), and MgO's barriers on GaN are 2.3 eV for holes and 0.1 for electrons, against a measured 1.2 and 2.8 (Supardan and colleagues, 2019)."], "against_photoemission": "This very pair wasn't compared. In the check's SiO₂ on GaN, the barrier for holes is within 0.1 eV of the median of 2 series of measurements (whose values span 1.2 eV). This design may miss by another amount.", "quench_ps": 13.8, "partly_crystallised": false, "strongest_bragg_peak_of_the_cations": 0.266, "barriers_ev": {"electrons": 3.419, "holes": 2.133}, "r2scan_gap_at_one_k_point_ev": 1.849, "largest_force_left_ev_angstrom": 0.044, "structure_from_learned_potential": {"lattice_angstrom": [[9.567, 5.524, 0.0], [-9.567, 5.524, 0.0], [0.0, 0.0, 47.402]], "sites_fractional": [["Ga", 0.007, 0.5038, 0.5898], ["Ga", 0.1736, 0.8417, 0.5918], ["Ga", 0.9996, 0.992, 0.5929], ["Ga", 0.1687, 0.3275, 0.5912], ["Ga", 0.3358, 0.6685, 0.5851], ["Ga", 0.3429, 0.1715, 0.5896], ["Ga", 0.5065, 0.5004, 0.5915], ["Ga", 0.6674, 0.8308, 0.5929], ["Ga", 0.5117, 0.0089, 0.5968], ["Ga", 0.6739, 0.3379, 0.5923], ["Ga", 0.8381, 0.666, 0.5918], ["Ga", 0.8419, 0.1714, 0.5925], ["N", 0.1731, 0.6753, 0.5771], ["N", 0.3466, 0.0052, 0.5791], ["N", 0.167, 0.1619, 0.5784], ["N", 0.3337, 0.498, 0.5789], ["N", 0.5032, 0.8388, 0.5794], ["N", 0.5095, 0.339, 0.5768], ["N", 0.6708, 0.6685, 0.5783], ["N", 0.8347, 0.999, 0.5799], ["N", 0.6738, 0.1692, 0.5797], ["N", 0.8405, 0.5014, 0.5773], ["N", 0.0031, 0.831, 0.5775], ["N", 0.0082, 0.3356, 0.5777], ["Ga", 0.166, 0.6682, 0.5361], ["Ga", 0.336, 0.0004, 0.5377], ["Ga", 0.166, 0.1651, 0.5371], ["Ga", 0.3332, 0.498, 0.5365], ["Ga", 0.5026, 0.837, 0.5372], ["Ga", 0.5021, 0.3344, 0.5365], ["Ga", 0.6677, 0.6672, 0.5374], ["Ga", 0.8339, 0.9999, 0.538], ["Ga", 0.6671, 0.1669, 0.5382], ["Ga", 0.8334, 0.5, 0.5369], ["Ga", 0.0, 0.8328, 0.5371], ["Ga", 0.0006, 0.3332, 0.5368], ["N", 0.0, 0.5, 0.5236], ["N", 0.1667, 0.8333, 0.5236], ["N", 0.0, 0.0, 0.5236], ["N", 0.1667, 0.3333, 0.5236], ["N", 0.3333, 0.6667, 0.5236], ["N", 0.3333, 0.1667, 0.5236], ["N", 0.5, 0.5, 0.5236], ["N", 0.6667, 0.8333, 0.5236], ["N", 0.5, 0.0, 0.5236], ["N", 0.6667, 0.3333, 0.5236], ["N", 0.8333, 0.6667, 0.5236], ["N", 0.8333, 0.1667, 0.5236], ["Ga", 0.0, 0.5, 0.4823], ["Ga", 0.1667, 0.8333, 0.4823], ["Ga", 0.0, 0.0, 0.4823], ["Ga", 0.1667, 0.3333, 0.4823], ["Ga", 0.3333, 0.6667, 0.4823], ["Ga", 0.3333, 0.1667, 0.4823], ["Ga", 0.5, 0.5, 0.4823], ["Ga", 0.6667, 0.8333, 0.4823], ["Ga", 0.5, 0.0, 0.4823], ["Ga", 0.6667, 0.3333, 0.4823], ["Ga", 0.8333, 0.6667, 0.4823], ["Ga", 0.8333, 0.1667, 0.4823], ["N", 0.1667, 0.6667, 0.4688], ["N", 0.3333, 1.0, 0.4688], ["N", 0.1667, 0.1667, 0.4688], ["N", 0.3333, 0.5, 0.4688], ["N", 0.5, 0.8333, 0.4688], ["N", 0.5, 0.3333, 0.4688], ["N", 0.6667, 0.6667, 0.4688], ["N", 0.8333, 1.0, 0.4688], ["N", 0.6667, 0.1667, 0.4688], ["N", 0.8333, 0.5, 0.4688], ["N", 0.0, 0.8333, 0.4688], ["N", 1.0, 0.3333, 0.4688], ["Ga", 0.1667, 0.6667, 0.4275], ["Ga", 0.3333, 1.0, 0.4275], ["Ga", 0.1667, 0.1667, 0.4275], ["Ga", 0.3333, 0.5, 0.4275], ["Ga", 0.5, 0.8333, 0.4275], ["Ga", 0.5, 0.3333, 0.4275], ["Ga", 0.6667, 0.6667, 0.4275], ["Ga", 0.8333, 1.0, 0.4275], ["Ga", 0.6667, 0.1667, 0.4275], ["Ga", 0.8333, 0.5, 0.4275], ["Ga", 0.0, 0.8333, 0.4275], ["Ga", 1.0, 0.3333, 0.4275], ["N", 0.0, 0.5, 0.414], ["N", 0.1667, 0.8333, 0.414], ["N", 0.0, 0.0, 0.414], ["N", 0.1667, 0.3333, 0.414], ["N", 0.3333, 0.6667, 0.414], ["N", 0.3333, 0.1667, 0.414], ["N", 0.5, 0.5, 0.414], ["N", 0.6667, 0.8333, 0.414], ["N", 0.5, 0.0, 0.414], ["N", 0.6667, 0.3333, 0.414], ["N", 0.8333, 0.6667, 0.414], ["N", 0.8333, 0.1667, 0.414], ["Ga", 0.0, 0.5, 0.3727], ["Ga", 0.1667, 0.8333, 0.3727], ["Ga", 0.0, 0.0, 0.3727], ["Ga", 0.1667, 0.3333, 0.3727], ["Ga", 0.3333, 0.6667, 0.3727], ["Ga", 0.3333, 0.1667, 0.3727], ["Ga", 0.5, 0.5, 0.3727], ["Ga", 0.6667, 0.8333, 0.3727], ["Ga", 0.5, 0.0, 0.3727], ["Ga", 0.6667, 0.3333, 0.3727], ["Ga", 0.8333, 0.6667, 0.3727], ["Ga", 0.8333, 0.1667, 0.3727], ["N", 0.1667, 0.6667, 0.3592], ["N", 0.3333, 1.0, 0.3592], ["N", 0.1667, 0.1667, 0.3592], ["N", 0.3333, 0.5, 0.3592], ["N", 0.5, 0.8333, 0.3592], ["N", 0.5, 0.3333, 0.3592], ["N", 0.6667, 0.6667, 0.3592], ["N", 0.8333, 1.0, 0.3592], ["N", 0.6667, 0.1667, 0.3592], ["N", 0.8333, 0.5, 0.3592], ["N", 0.0, 0.8333, 0.3592], ["N", 1.0, 0.3333, 0.3592], ["H", 0.3333, 1.0, 0.3377], ["H", 0.1667, 0.1667, 0.3377], ["H", 0.3333, 0.5, 0.3377], ["H", 0.5, 0.8333, 0.3377], ["H", 0.6667, 0.6667, 0.3377], ["H", 0.6667, 0.1667, 0.3377], ["H", 0.8333, 0.5, 0.3377], ["H", 0.0, 0.8333, 0.3377], ["H", 1.0, 0.3333, 0.3377], ["Ga", 0.0011, 0.4996, 0.0066], ["Ga", 0.165, 0.8327, 0.0014], ["Ga", 0.996, 0.9918, 0.9988], ["Ga", 0.1661, 0.3284, 0.0006], ["Ga", 0.3288, 0.661, 0.0], ["Ga", 0.332, 0.1656, 0.0013], ["Ga", 0.496, 0.4997, 0.0003], ["Ga", 0.6633, 0.8363, 0.9987], ["Ga", 0.4978, 0.998, 0.9987], ["Ga", 0.6637, 0.3282, 0.0021], ["Ga", 0.8225, 0.6606, 0.9984], ["Ga", 0.8346, 0.1616, 0.9961], ["N", 0.1657, 0.6666, 0.0145], ["N", 0.3311, 0.9988, 0.0143], ["N", 0.1615, 0.1598, 0.0132], ["N", 0.3292, 0.4953, 0.0149], ["N", 0.4919, 0.8305, 0.0131], ["N", 0.4974, 0.3344, 0.0144], ["N", 0.6622, 0.6658, 0.0134], ["N", 0.8358, 0.0003, 0.0128], ["N", 0.6706, 0.162, 0.013], ["N", 0.8321, 0.499, 0.0129], ["N", 0.9914, 0.8246, 0.0131], ["N", 0.9993, 0.3308, 0.0126], ["Ga", 0.1686, 0.6682, 0.0557], ["Ga", 0.334, 0.0002, 0.0549], ["Ga", 0.1658, 0.1651, 0.0546], ["Ga", 0.3333, 0.4996, 0.0551], ["Ga", 0.4992, 0.8333, 0.0542], ["Ga", 0.499, 0.334, 0.0551], ["Ga", 0.666, 0.667, 0.0543], ["Ga", 0.8338, 0.0001, 0.0539], ["Ga", 0.6677, 0.1648, 0.0541], ["Ga", 0.8319, 0.5007, 0.0553], ["Ga", 0.9982, 0.8323, 0.0544], ["Ga", 0.9995, 0.3306, 0.0549], ["N", 0.0, 0.5, 0.0683], ["N", 0.1667, 0.8333, 0.0683], ["N", 0.0, 0.0, 0.0683], ["N", 0.1667, 0.3333, 0.0683], ["N", 0.3333, 0.6667, 0.0683], ["N", 0.3333, 0.1667, 0.0683], ["N", 0.5, 0.5, 0.0683], ["N", 0.6667, 0.8333, 0.0683], ["N", 0.5, 0.0, 0.0683], ["N", 0.6667, 0.3333, 0.0683], ["N", 0.8333, 0.6667, 0.0683], ["N", 0.8333, 0.1667, 0.0683], ["Ga", 0.0, 0.5, 0.1096], ["Ga", 0.1667, 0.8333, 0.1096], ["Ga", 0.0, 0.0, 0.1096], ["Ga", 0.1667, 0.3333, 0.1096], ["Ga", 0.3333, 0.6667, 0.1096], ["Ga", 0.3333, 0.1667, 0.1096], ["Ga", 0.5, 0.5, 0.1096], ["Ga", 0.6667, 0.8333, 0.1096], ["Ga", 0.5, 0.0, 0.1096], ["Ga", 0.6667, 0.3333, 0.1096], ["Ga", 0.8333, 0.6667, 0.1096], ["Ga", 0.8333, 0.1667, 0.1096], ["N", 0.1667, 0.6667, 0.1231], ["N", 0.3333, 1.0, 0.1231], ["N", 0.1667, 0.1667, 0.1231], ["N", 0.3333, 0.5, 0.1231], ["N", 0.5, 0.8333, 0.1231], ["N", 0.5, 0.3333, 0.1231], ["N", 0.6667, 0.6667, 0.1231], ["N", 0.8333, 1.0, 0.1231], ["N", 0.6667, 0.1667, 0.1231], ["N", 0.8333, 0.5, 0.1231], ["N", 0.0, 0.8333, 0.1231], ["N", 1.0, 0.3333, 0.1231], ["Ga", 0.1667, 0.6667, 0.1644], ["Ga", 0.3333, 1.0, 0.1644], ["Ga", 0.1667, 0.1667, 0.1644], ["Ga", 0.3333, 0.5, 0.1644], ["Ga", 0.5, 0.8333, 0.1644], ["Ga", 0.5, 0.3333, 0.1644], ["Ga", 0.6667, 0.6667, 0.1644], ["Ga", 0.8333, 1.0, 0.1644], ["Ga", 0.6667, 0.1667, 0.1644], ["Ga", 0.8333, 0.5, 0.1644], ["Ga", 0.0, 0.8333, 0.1644], ["Ga", 1.0, 0.3333, 0.1644], ["N", 0.0, 0.5, 0.1779], ["N", 0.1667, 0.8333, 0.1779], ["N", 0.0, 0.0, 0.1779], ["N", 0.1667, 0.3333, 0.1779], ["N", 0.3333, 0.6667, 0.1779], ["N", 0.3333, 0.1667, 0.1779], ["N", 0.5, 0.5, 0.1779], ["N", 0.6667, 0.8333, 0.1779], ["N", 0.5, 0.0, 0.1779], ["N", 0.6667, 0.3333, 0.1779], ["N", 0.8333, 0.6667, 0.1779], ["N", 0.8333, 0.1667, 0.1779], ["Ga", 0.0, 0.5, 0.2192], ["Ga", 0.1667, 0.8333, 0.2192], ["Ga", 0.0, 0.0, 0.2192], ["Ga", 0.1667, 0.3333, 0.2192], ["Ga", 0.3333, 0.6667, 0.2192], ["Ga", 0.3333, 0.1667, 0.2192], ["Ga", 0.5, 0.5, 0.2192], ["Ga", 0.6667, 0.8333, 0.2192], ["Ga", 0.5, 0.0, 0.2192], ["Ga", 0.6667, 0.3333, 0.2192], ["Ga", 0.8333, 0.6667, 0.2192], ["Ga", 0.8333, 0.1667, 0.2192], ["N", 0.1667, 0.6667, 0.2327], ["N", 0.3333, 1.0, 0.2327], ["N", 0.1667, 0.1667, 0.2327], ["N", 0.3333, 0.5, 0.2327], ["N", 0.5, 0.8333, 0.2327], ["N", 0.5, 0.3333, 0.2327], ["N", 0.6667, 0.6667, 0.2327], ["N", 0.8333, 1.0, 0.2327], ["N", 0.6667, 0.1667, 0.2327], ["N", 0.8333, 0.5, 0.2327], ["N", 0.0, 0.8333, 0.2327], ["N", 1.0, 0.3333, 0.2327], ["H", 0.3333, 1.0, 0.2542], ["H", 0.1667, 0.1667, 0.2542], ["H", 0.3333, 0.5, 0.2542], ["H", 0.5, 0.8333, 0.2542], ["H", 0.6667, 0.6667, 0.2542], ["H", 0.6667, 0.1667, 0.2542], ["H", 0.8333, 0.5, 0.2542], ["H", 0.0, 0.8333, 0.2542], ["H", 1.0, 0.3333, 0.2542], ["O", 0.9647, 0.7418, 0.9233], ["Si", 0.2632, 0.1733, 0.7486], ["O", 0.8475, 0.4932, 0.8456], ["O", 0.8289, 0.6433, 0.6297], ["O", 0.4884, 0.6256, 0.6755], ["O", 0.925, 0.2334, 0.7256], ["Mg", 0.9134, 0.0959, 0.7603], ["Si", 0.1039, 0.9325, 0.6489], ["O", 0.871, 0.108, 0.8011], ["O", 0.2051, 0.3256, 0.9617], ["O", 0.2668, 0.5444, 0.7331], ["O", 0.4837, 0.0469, 0.7429], ["O", 0.3012, 0.8629, 0.7072], ["O", 0.6952, 0.3623, 0.63], ["Si", 0.7244, 0.3294, 0.8442], ["O", 0.1888, 0.4852, 0.8679], ["Si", 0.0405, 0.5222, 0.6587], ["Si", 0.3119, 0.4864, 0.9505], ["O", 0.5218, 0.2169, 0.9187], ["O", 0.3103, 0.4836, 0.9165], ["O", 0.4918, 0.0909, 0.6872], ["Mg", 0.1895, 0.5472, 0.8297], ["Si", 0.6006, 0.0823, 0.7673], ["O", 0.7329, 0.0993, 0.6837], ["O", 0.2723, 0.5958, 0.964], ["O", 0.2879, 0.0878, 0.7229], ["O", 0.2805, 0.6094, 0.7919], ["O", 0.2712, 0.0852, 0.8722], ["O", 0.8993, 0.1787, 0.9597], ["O", 0.2189, 0.9418, 0.8211], ["O", 0.9553, 0.1677, 0.8545], ["O", 0.0347, 0.9793, 0.96], ["O", 0.4458, 0.7795, 0.7547], ["O", 0.6002, 0.3298, 0.8262], ["Si", 0.8993, 0.8111, 0.7857], ["O", 0.7427, 0.8275, 0.6779], ["Mg", 0.1253, 0.3511, 0.7255], ["O", 0.5179, 0.863, 0.6768], ["O", 0.6231, 0.774, 0.7285], ["O", 0.161, 0.2759, 0.6343], ["Si", 0.4979, 0.1787, 0.9519], ["O", 0.54, 0.0203, 0.7977], ["Si", 0.8027, 0.6196, 0.9265], ["O", 0.9627, 0.7489, 0.7628], ["Si", 0.1321, 0.9516, 0.8841], ["O", 0.9864, 0.1445, 0.6773], ["O", 0.8726, 0.4849, 0.7914], ["O", 0.3708, 0.2219, 0.6261], ["Si", 0.7678, 0.8201, 0.7113], ["O", 0.4698, 0.5253, 0.9612], ["O", 0.7073, 0.6686, 0.909], ["O", 0.7758, 0.2245, 0.8326], ["O", 0.6452, 0.4693, 0.7726], ["O", 0.4837, 0.5081, 0.6287], ["Si", 0.0157, 0.2503, 0.6516], ["O", 0.591, 0.8123, 0.7976], ["O", 0.2662, 0.1054, 0.7788], ["Si", 0.264, 0.2191, 0.8611], ["Si", 0.9287, 0.2308, 0.8246], ["Mg", 0.4132, 0.8147, 0.8013], ["O", 0.6977, 0.2511, 0.7661], ["O", 0.6166, 0.8055, 0.6298], ["Mg", 0.416, 0.7313, 0.7113], ["O", 0.0387, 0.3353, 0.9148], ["O", 0.1953, 0.083, 0.665], ["Si", 0.3937, 0.031, 0.7153], ["Si", 0.8905, 0.0298, 0.8741], ["O", 0.7459, 0.9129, 0.8593], ["Si", 0.4998, 0.4937, 0.6617], ["Si", 0.1455, 0.765, 0.6933], ["Si", 0.5967, 0.7825, 0.6624], ["O", 0.7736, 0.4693, 0.9162], ["O", 0.4311, 0.4002, 0.8049], ["Mg", 0.6901, 0.9817, 0.8207], ["O", 0.0473, 0.3755, 0.8148], ["Si", 0.177, 0.3973, 0.8944], ["O", 0.8929, 0.203, 0.6296], ["Si", 0.7644, 0.5031, 0.6486], ["Si", 0.9119, 0.589, 0.8179], ["Si", 0.176, 0.0483, 0.8074], ["Si", 0.9124, 0.6584, 0.7339], ["Si", 0.2764, 0.2311, 0.65], ["O", 0.0563, 0.3912, 0.6701], ["O", 0.6451, 0.5005, 0.6699], ["O", 0.6579, 0.8541, 0.962], ["O", 0.7689, 0.6331, 0.96], ["Si", 0.1975, 0.81, 0.8399], ["O", 0.3263, 0.7846, 0.8384], ["O", 0.7893, 0.8411, 0.7687], ["O", 0.3625, 0.3522, 0.6733], ["O", 0.559, 0.0387, 0.6353], ["Si", 0.5263, 0.4252, 0.8332], ["O", 0.8653, 0.7063, 0.8125], ["Mg", 0.6259, 0.6947, 0.9436], ["O", 0.0152, 0.9647, 0.7965], ["O", 0.6681, 0.2822, 0.8754], ["Si", 0.755, 0.4153, 0.7673], ["O", 0.6331, 0.3147, 0.9649], ["O", 0.7658, 0.2275, 0.9202], ["O", 0.4765, 0.5738, 0.7647], ["O", 0.1323, 0.8174, 0.8705], ["O", 0.4146, 0.3526, 0.8586], ["O", 0.8654, 0.9857, 0.719], ["O", 0.1691, 0.6567, 0.6743], ["O", 0.1496, 0.8149, 0.9634], ["Si", 0.8684, 0.1174, 0.7013], ["O", 0.1875, 0.2522, 0.8876], ["O", 0.991, 0.9519, 0.6306], ["Si", 0.5778, 0.0335, 0.6687], ["O", 0.8297, 0.7185, 0.7161], ["Si", 0.8935, 0.201, 0.9262], ["O", 0.8921, 0.508, 0.6674], ["O", 0.4883, 0.0349, 0.9616], ["O", 0.3507, 0.1739, 0.9615], ["O", 0.0658, 0.832, 0.6768], ["O", 0.6269, 0.5802, 0.8423], ["Si", 0.6277, 0.8323, 0.7636], ["Mg", 0.1911, 0.1612, 0.9395], ["Mg", 0.7026, 0.7206, 0.8689], ["O", 0.9887, 0.953, 0.8759], ["O", 0.1903, 0.8822, 0.6292], ["O", 0.1656, 0.9815, 0.9181], ["O", 0.0788, 0.6675, 0.8236], ["O", 0.1921, 0.1671, 0.8297], ["O", 0.0687, 0.5297, 0.6257], ["O", 0.6907, 0.006, 0.7566], ["Si", 0.0726, 0.8699, 0.9434], ["O", 0.8251, 0.491, 0.7377], ["O", 0.8764, 0.0689, 0.9069], ["Si", 0.3494, 0.6097, 0.7627], ["Si", 0.4875, 0.4386, 0.7732], ["Si", 0.6847, 0.3035, 0.9086], ["O", 0.1289, 0.1931, 0.7455], ["O", 0.4029, 0.3259, 0.7488], ["O", 0.0528, 0.6819, 0.7197]]}, "structure_after_r2scan": {"lattice_angstrom": [[9.567, 5.524, 0.0], [-9.567, 5.524, 0.0], [0.0, 0.0, 47.402]], "sites_fractional": [["Ga", 0.0063, 0.5048, 0.5901], ["Ga", 0.1725, 0.8424, 0.5922], ["Ga", 0.9985, 0.9925, 0.5929], ["Ga", 0.1675, 0.3277, 0.5914], ["Ga", 0.3355, 0.669, 0.5859], ["Ga", 0.3413, 0.1718, 0.5899], ["Ga", 0.5052, 0.5006, 0.5916], ["Ga", 0.6662, 0.8313, 0.5931], ["Ga", 0.5106, 0.0097, 0.5968], ["Ga", 0.6733, 0.3388, 0.5926], ["Ga", 0.8369, 0.6662, 0.5921], ["Ga", 0.8404, 0.1714, 0.5926], ["N", 0.1729, 0.676, 0.5774], ["N", 0.3455, 0.0059, 0.5792], ["N", 0.1659, 0.1625, 0.5784], ["N", 0.3328, 0.4983, 0.5788], ["N", 0.5025, 0.8395, 0.5793], ["N", 0.5085, 0.339, 0.5771], ["N", 0.6698, 0.6691, 0.5785], ["N", 0.8339, 0.9995, 0.5799], ["N", 0.673, 0.1702, 0.5798], ["N", 0.8397, 0.5019, 0.5775], ["N", 0.0021, 0.8313, 0.5777], ["N", 0.0075, 0.3367, 0.578], ["Ga", 0.1662, 0.6684, 0.5364], ["Ga", 0.336, 0.0006, 0.5379], ["Ga", 0.1659, 0.1652, 0.5372], ["Ga", 0.333, 0.4982, 0.5367], ["Ga", 0.5022, 0.837, 0.5373], ["Ga", 0.502, 0.3344, 0.5368], ["Ga", 0.6677, 0.6674, 0.5375], ["Ga", 0.8337, 1.0, 0.5381], ["Ga", 0.667, 0.1671, 0.5383], ["Ga", 0.8334, 0.5002, 0.537], ["Ga", 0.9999, 0.8327, 0.5372], ["Ga", 0.0007, 0.3334, 0.537], ["N", 0.0, 0.5, 0.5236], ["N", 0.1667, 0.8333, 0.5236], ["N", 0.0, 0.0, 0.5236], ["N", 0.1667, 0.3333, 0.5236], ["N", 0.3333, 0.6667, 0.5236], ["N", 0.3333, 0.1667, 0.5236], ["N", 0.5, 0.5, 0.5236], ["N", 0.6667, 0.8333, 0.5236], ["N", 0.5, 0.0, 0.5236], ["N", 0.6667, 0.3333, 0.5236], ["N", 0.8333, 0.6667, 0.5236], ["N", 0.8333, 0.1667, 0.5236], ["Ga", 0.0, 0.5, 0.4823], ["Ga", 0.1667, 0.8333, 0.4823], ["Ga", 0.0, 0.0, 0.4823], ["Ga", 0.1667, 0.3333, 0.4823], ["Ga", 0.3333, 0.6667, 0.4823], ["Ga", 0.3333, 0.1667, 0.4823], ["Ga", 0.5, 0.5, 0.4823], ["Ga", 0.6667, 0.8333, 0.4823], ["Ga", 0.5, 0.0, 0.4823], ["Ga", 0.6667, 0.3333, 0.4823], ["Ga", 0.8333, 0.6667, 0.4823], ["Ga", 0.8333, 0.1667, 0.4823], ["N", 0.1667, 0.6667, 0.4688], ["N", 0.3333, 1.0, 0.4688], ["N", 0.1667, 0.1667, 0.4688], ["N", 0.3333, 0.5, 0.4688], ["N", 0.5, 0.8333, 0.4688], ["N", 0.5, 0.3333, 0.4688], ["N", 0.6667, 0.6667, 0.4688], ["N", 0.8333, 1.0, 0.4688], ["N", 0.6667, 0.1667, 0.4688], ["N", 0.8333, 0.5, 0.4688], ["N", 0.0, 0.8333, 0.4688], ["N", 1.0, 0.3333, 0.4688], ["Ga", 0.1667, 0.6667, 0.4275], ["Ga", 0.3333, 1.0, 0.4275], ["Ga", 0.1667, 0.1667, 0.4275], ["Ga", 0.3333, 0.5, 0.4275], ["Ga", 0.5, 0.8333, 0.4275], ["Ga", 0.5, 0.3333, 0.4275], ["Ga", 0.6667, 0.6667, 0.4275], ["Ga", 0.8333, 1.0, 0.4275], ["Ga", 0.6667, 0.1667, 0.4275], ["Ga", 0.8333, 0.5, 0.4275], ["Ga", 0.0, 0.8333, 0.4275], ["Ga", 1.0, 0.3333, 0.4275], ["N", 0.0, 0.5, 0.414], ["N", 0.1667, 0.8333, 0.414], ["N", 0.0, 0.0, 0.414], ["N", 0.1667, 0.3333, 0.414], ["N", 0.3333, 0.6667, 0.414], ["N", 0.3333, 0.1667, 0.414], ["N", 0.5, 0.5, 0.414], ["N", 0.6667, 0.8333, 0.414], ["N", 0.5, 0.0, 0.414], ["N", 0.6667, 0.3333, 0.414], ["N", 0.8333, 0.6667, 0.414], ["N", 0.8333, 0.1667, 0.414], ["Ga", 0.0, 0.5, 0.3727], ["Ga", 0.1667, 0.8333, 0.3727], ["Ga", 0.0, 0.0, 0.3727], ["Ga", 0.1667, 0.3333, 0.3727], ["Ga", 0.3333, 0.6667, 0.3727], ["Ga", 0.3333, 0.1667, 0.3727], ["Ga", 0.5, 0.5, 0.3727], ["Ga", 0.6667, 0.8333, 0.3727], ["Ga", 0.5, 0.0, 0.3727], ["Ga", 0.6667, 0.3333, 0.3727], ["Ga", 0.8333, 0.6667, 0.3727], ["Ga", 0.8333, 0.1667, 0.3727], ["N", 0.1667, 0.6667, 0.3592], ["N", 0.3333, 1.0, 0.3592], ["N", 0.1667, 0.1667, 0.3592], ["N", 0.3333, 0.5, 0.3592], ["N", 0.5, 0.8333, 0.3592], ["N", 0.5, 0.3333, 0.3592], ["N", 0.6667, 0.6667, 0.3592], ["N", 0.8333, 1.0, 0.3592], ["N", 0.6667, 0.1667, 0.3592], ["N", 0.8333, 0.5, 0.3592], ["N", 0.0, 0.8333, 0.3592], ["N", 1.0, 0.3333, 0.3592], ["H", 0.3333, 1.0, 0.3377], ["H", 0.1667, 0.1667, 0.3377], ["H", 0.3333, 0.5, 0.3377], ["H", 0.5, 0.8333, 0.3377], ["H", 0.6667, 0.6667, 0.3377], ["H", 0.6667, 0.1667, 0.3377], ["H", 0.8333, 0.5, 0.3377], ["H", 0.0, 0.8333, 0.3377], ["H", 1.0, 0.3333, 0.3377], ["Ga", 0.0004, 0.4997, 0.0058], ["Ga", 0.1631, 0.8323, 0.001], ["Ga", 0.9945, 0.9914, 0.999], ["Ga", 0.1648, 0.3281, 0.0007], ["Ga", 0.3271, 0.6606, 0.0003], ["Ga", 0.3306, 0.1652, 0.0012], ["Ga", 0.4946, 0.4999, 0.0002], ["Ga", 0.662, 0.8362, 0.9988], ["Ga", 0.4964, 0.9975, 0.9985], ["Ga", 0.6617, 0.3275, 0.0017], ["Ga", 0.8207, 0.6606, 0.9981], ["Ga", 0.8334, 0.162, 0.9961], ["N", 0.1644, 0.667, 0.0144], ["N", 0.3295, 0.9982, 0.0141], ["N", 0.1606, 0.1596, 0.0133], ["N", 0.3281, 0.495, 0.015], ["N", 0.4908, 0.8303, 0.0131], ["N", 0.496, 0.3344, 0.0143], ["N", 0.661, 0.6654, 0.0134], ["N", 0.8347, 0.0007, 0.0127], ["N", 0.6692, 0.1619, 0.0129], ["N", 0.8308, 0.4986, 0.0125], ["N", 0.99, 0.8242, 0.0131], ["N", 0.9983, 0.3309, 0.0127], ["Ga", 0.1683, 0.6683, 0.0556], ["Ga", 0.3337, 1.0, 0.0547], ["Ga", 0.1657, 0.1651, 0.0546], ["Ga", 0.3333, 0.4996, 0.0552], ["Ga", 0.499, 0.8334, 0.0541], ["Ga", 0.4988, 0.3341, 0.055], ["Ga", 0.6658, 0.6669, 0.0543], ["Ga", 0.8336, 0.0003, 0.0538], ["Ga", 0.6674, 0.1647, 0.054], ["Ga", 0.8318, 0.5007, 0.055], ["Ga", 0.998, 0.8322, 0.0543], ["Ga", 0.9993, 0.3309, 0.0548], ["N", 0.0, 0.5, 0.0683], ["N", 0.1667, 0.8333, 0.0683], ["N", 0.0, 0.0, 0.0683], ["N", 0.1667, 0.3333, 0.0683], ["N", 0.3333, 0.6667, 0.0683], ["N", 0.3333, 0.1667, 0.0683], ["N", 0.5, 0.5, 0.0683], ["N", 0.6667, 0.8333, 0.0683], ["N", 0.5, 0.0, 0.0683], ["N", 0.6667, 0.3333, 0.0683], ["N", 0.8333, 0.6667, 0.0683], ["N", 0.8333, 0.1667, 0.0683], ["Ga", 0.0, 0.5, 0.1096], ["Ga", 0.1667, 0.8333, 0.1096], ["Ga", 0.0, 0.0, 0.1096], ["Ga", 0.1667, 0.3333, 0.1096], ["Ga", 0.3333, 0.6667, 0.1096], ["Ga", 0.3333, 0.1667, 0.1096], ["Ga", 0.5, 0.5, 0.1096], ["Ga", 0.6667, 0.8333, 0.1096], ["Ga", 0.5, 0.0, 0.1096], ["Ga", 0.6667, 0.3333, 0.1096], ["Ga", 0.8333, 0.6667, 0.1096], ["Ga", 0.8333, 0.1667, 0.1096], ["N", 0.1667, 0.6667, 0.1231], ["N", 0.3333, 1.0, 0.1231], ["N", 0.1667, 0.1667, 0.1231], ["N", 0.3333, 0.5, 0.1231], ["N", 0.5, 0.8333, 0.1231], ["N", 0.5, 0.3333, 0.1231], ["N", 0.6667, 0.6667, 0.1231], ["N", 0.8333, 1.0, 0.1231], ["N", 0.6667, 0.1667, 0.1231], ["N", 0.8333, 0.5, 0.1231], ["N", 0.0, 0.8333, 0.1231], ["N", 1.0, 0.3333, 0.1231], ["Ga", 0.1667, 0.6667, 0.1644], ["Ga", 0.3333, 1.0, 0.1644], ["Ga", 0.1667, 0.1667, 0.1644], ["Ga", 0.3333, 0.5, 0.1644], ["Ga", 0.5, 0.8333, 0.1644], ["Ga", 0.5, 0.3333, 0.1644], ["Ga", 0.6667, 0.6667, 0.1644], ["Ga", 0.8333, 1.0, 0.1644], ["Ga", 0.6667, 0.1667, 0.1644], ["Ga", 0.8333, 0.5, 0.1644], ["Ga", 0.0, 0.8333, 0.1644], ["Ga", 1.0, 0.3333, 0.1644], ["N", 0.0, 0.5, 0.1779], ["N", 0.1667, 0.8333, 0.1779], ["N", 0.0, 0.0, 0.1779], ["N", 0.1667, 0.3333, 0.1779], ["N", 0.3333, 0.6667, 0.1779], ["N", 0.3333, 0.1667, 0.1779], ["N", 0.5, 0.5, 0.1779], ["N", 0.6667, 0.8333, 0.1779], ["N", 0.5, 0.0, 0.1779], ["N", 0.6667, 0.3333, 0.1779], ["N", 0.8333, 0.6667, 0.1779], ["N", 0.8333, 0.1667, 0.1779], ["Ga", 0.0, 0.5, 0.2192], ["Ga", 0.1667, 0.8333, 0.2192], ["Ga", 0.0, 0.0, 0.2192], ["Ga", 0.1667, 0.3333, 0.2192], ["Ga", 0.3333, 0.6667, 0.2192], ["Ga", 0.3333, 0.1667, 0.2192], ["Ga", 0.5, 0.5, 0.2192], ["Ga", 0.6667, 0.8333, 0.2192], ["Ga", 0.5, 0.0, 0.2192], ["Ga", 0.6667, 0.3333, 0.2192], ["Ga", 0.8333, 0.6667, 0.2192], ["Ga", 0.8333, 0.1667, 0.2192], ["N", 0.1667, 0.6667, 0.2327], ["N", 0.3333, 1.0, 0.2327], ["N", 0.1667, 0.1667, 0.2327], ["N", 0.3333, 0.5, 0.2327], ["N", 0.5, 0.8333, 0.2327], ["N", 0.5, 0.3333, 0.2327], ["N", 0.6667, 0.6667, 0.2327], ["N", 0.8333, 1.0, 0.2327], ["N", 0.6667, 0.1667, 0.2327], ["N", 0.8333, 0.5, 0.2327], ["N", 0.0, 0.8333, 0.2327], ["N", 1.0, 0.3333, 0.2327], ["H", 0.3333, 1.0, 0.2542], ["H", 0.1667, 0.1667, 0.2542], ["H", 0.3333, 0.5, 0.2542], ["H", 0.5, 0.8333, 0.2542], ["H", 0.6667, 0.6667, 0.2542], ["H", 0.6667, 0.1667, 0.2542], ["H", 0.8333, 0.5, 0.2542], ["H", 0.0, 0.8333, 0.2542], ["H", 1.0, 0.3333, 0.2542], ["O", 0.9567, 0.7424, 0.9228], ["Si", 0.2588, 0.1785, 0.7489], ["O", 0.8372, 0.4986, 0.8463], ["O", 0.8269, 0.6454, 0.63], ["O", 0.4835, 0.6292, 0.6752], ["O", 0.9198, 0.239, 0.7259], ["Mg", 0.9084, 0.0988, 0.7612], ["Si", 0.1003, 0.9355, 0.6492], ["O", 0.8625, 0.1116, 0.8016], ["O", 0.2011, 0.3246, 0.9618], ["O", 0.2601, 0.5505, 0.7332], ["O", 0.48, 0.0529, 0.7425], ["O", 0.2955, 0.8676, 0.7074], ["O", 0.6911, 0.3652, 0.6303], ["Si", 0.7161, 0.3343, 0.8441], ["O", 0.19, 0.4906, 0.8679], ["Si", 0.0345, 0.525, 0.6593], ["Si", 0.307, 0.4856, 0.9506], ["O", 0.5147, 0.213, 0.9185], ["O", 0.3062, 0.4853, 0.9167], ["O", 0.4843, 0.0942, 0.687], ["Mg", 0.1844, 0.5518, 0.83], ["Si", 0.5946, 0.0893, 0.7674], ["O", 0.7259, 0.1031, 0.6843], ["O", 0.2673, 0.5942, 0.9645], ["O", 0.2822, 0.0924, 0.7231], ["O", 0.2703, 0.6164, 0.7918], ["O", 0.2677, 0.089, 0.8723], ["O", 0.8937, 0.1837, 0.9594], ["O", 0.2051, 0.9409, 0.8208], ["O", 0.9464, 0.1704, 0.8548], ["O", 0.0295, 0.9786, 0.9602], ["O", 0.4387, 0.7851, 0.755], ["O", 0.5922, 0.3336, 0.8258], ["Si", 0.8913, 0.816, 0.7863], ["O", 0.7367, 0.8315, 0.6783], ["Mg", 0.1196, 0.3564, 0.7266], ["O", 0.512, 0.8664, 0.6767], ["O", 0.6156, 0.7789, 0.7289], ["O", 0.1548, 0.2768, 0.6346], ["Si", 0.492, 0.1752, 0.9517], ["O", 0.5314, 0.0271, 0.7976], ["Si", 0.7946, 0.6204, 0.9262], ["O", 0.9537, 0.7521, 0.7636], ["Si", 0.1277, 0.9556, 0.8839], ["O", 0.9782, 0.1456, 0.6776], ["O", 0.8648, 0.4916, 0.7921], ["O", 0.3645, 0.2251, 0.6262], ["Si", 0.7606, 0.825, 0.7119], ["O", 0.4653, 0.5252, 0.9613], ["O", 0.6988, 0.6689, 0.9087], ["O", 0.7708, 0.2323, 0.8325], ["O", 0.6393, 0.479, 0.7732], ["O", 0.4821, 0.5129, 0.6287], ["Si", 0.0092, 0.2514, 0.6519], ["O", 0.5811, 0.8182, 0.7981], ["O", 0.2626, 0.111, 0.7791], ["Si", 0.258, 0.2215, 0.8611], ["Si", 0.922, 0.235, 0.8249], ["Mg", 0.4033, 0.8222, 0.8009], ["O", 0.6905, 0.2581, 0.7666], ["O", 0.6139, 0.8113, 0.6299], ["Mg", 0.4113, 0.7369, 0.7118], ["O", 0.035, 0.3398, 0.9147], ["O", 0.1906, 0.0859, 0.6655], ["Si", 0.3879, 0.0359, 0.7153], ["Si", 0.8848, 0.0321, 0.8742], ["O", 0.7391, 0.9148, 0.8599], ["Si", 0.4957, 0.4973, 0.6616], ["Si", 0.1395, 0.7683, 0.6939], ["Si", 0.5918, 0.7867, 0.6625], ["O", 0.7635, 0.4689, 0.9163], ["O", 0.4195, 0.3991, 0.8046], ["Mg", 0.6814, 0.9866, 0.8212], ["O", 0.0438, 0.3786, 0.8154], ["Si", 0.1737, 0.4006, 0.8944], ["O", 0.8869, 0.2048, 0.6298], ["Si", 0.7601, 0.5055, 0.649], ["Si", 0.9049, 0.5949, 0.8187], ["Si", 0.1683, 0.0521, 0.8072], ["Si", 0.9053, 0.6636, 0.7345], ["Si", 0.271, 0.2335, 0.6503], ["O", 0.0504, 0.3932, 0.6699], ["O", 0.6403, 0.5032, 0.6701], ["O", 0.6555, 0.8554, 0.9622], ["O", 0.7637, 0.6344, 0.9598], ["Si", 0.1901, 0.8129, 0.8401], ["O", 0.3209, 0.791, 0.8385], ["O", 0.7783, 0.8422, 0.7696], ["O", 0.3579, 0.3561, 0.6731], ["O", 0.5538, 0.0421, 0.6353], ["Si", 0.5168, 0.4273, 0.8327], ["O", 0.8633, 0.7165, 0.8138], ["Mg", 0.6182, 0.6957, 0.9433], ["O", 0.0089, 0.9726, 0.7953], ["O", 0.6573, 0.2838, 0.8749], ["Si", 0.7474, 0.4223, 0.7678], ["O", 0.6275, 0.3109, 0.9647], ["O", 0.7621, 0.2307, 0.919], ["O", 0.4665, 0.5782, 0.7654], ["O", 0.1272, 0.8205, 0.8709], ["O", 0.4085, 0.355, 0.8586], ["O", 0.8584, 0.9904, 0.7197], ["O", 0.1624, 0.6582, 0.6753], ["O", 0.141, 0.812, 0.963], ["Si", 0.8622, 0.1223, 0.7018], ["O", 0.1824, 0.2548, 0.8878], ["O", 0.9883, 0.9555, 0.6307], ["Si", 0.5719, 0.0372, 0.6688], ["O", 0.8235, 0.7243, 0.7165], ["Si", 0.8895, 0.2048, 0.9258], ["O", 0.886, 0.5094, 0.6683], ["O", 0.4833, 0.0318, 0.9615], ["O", 0.3453, 0.1712, 0.9616], ["O", 0.0604, 0.8338, 0.6768], ["O", 0.6156, 0.5837, 0.8411], ["Si", 0.6196, 0.8379, 0.7642], ["Mg", 0.1852, 0.1602, 0.9397], ["Mg", 0.6871, 0.72, 0.8687], ["O", 0.9864, 0.9597, 0.8757], ["O", 0.1883, 0.8876, 0.6294], ["O", 0.1593, 0.9822, 0.9181], ["O", 0.0711, 0.668, 0.8247], ["O", 0.1837, 0.1685, 0.8301], ["O", 0.0635, 0.5376, 0.6263], ["O", 0.6844, 0.0118, 0.7571], ["Si", 0.0654, 0.8688, 0.943], ["O", 0.8171, 0.4963, 0.7381], ["O", 0.8737, 0.072, 0.9071], ["Si", 0.3409, 0.6156, 0.7629], ["Si", 0.48, 0.4439, 0.7732], ["Si", 0.6769, 0.3035, 0.9081], ["O", 0.1241, 0.198, 0.746], ["O", 0.3984, 0.3313, 0.7486], ["O", 0.0472, 0.6893, 0.7206]]}, "definitions": "The barrier for holes is the channel's valence edge less the insulator's, and that for electrons is the insulator's conduction edge less the channel's. By our own rule, the glass's valence edge passes over one filled level for every 20 anions, which in oxides usually puts it 0.2 to 0.7 eV under the highest, and with nitrogen can put it further. Its conduction edge passes over up to as many empty levels that are spread over fewer than ten atoms.", "run_times": ["r²SCAN and HSE06 on the channel's crystal (4 atoms): 11 s on 16 vCPUs (Intel Xeon).", "melt, quench and vibrations of the glass with PET-MAD, 6 runs (112 atoms): 4,597 to 8,632 s each on 4 vCPUs (AMD EPYC).", "r²SCAN relaxation of the glass in the DFT code, 6 runs (112 atoms): 106 to 1,488 s each on 16 vCPUs (AMD EPYC, Intel Xeon).", "levels of the glass in the DFT code, once with HSE06 and twice with dielectric-dependent PBE0, 6 runs (112 atoms): 199 to 477 s each on 16 vCPUs (AMD EPYC, Intel Xeon).", "melt and quench of the insulator on the channel with PET-MAD, 10 runs (303 atoms): 813 to 2,478 s each on 16 vCPUs (AMD EPYC, Intel Xeon).", "r²SCAN relaxation of the stack in the DFT code, 10 runs (393 atoms): 374 to 812 s each on 16 vCPUs (AMD EPYC, Intel Xeon)."]}